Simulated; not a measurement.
{"formula": "HfNiRu2B", "space_group": "P4/mmm", "property": "optical response and colour of a metal", "method": {"name": "r²SCAN", "program": "dft", "known_error": "In our tests on 21 metals, its reflectance near 633 nm missed the measured one by 4 percentage points in the median, but by 19 to 28 in copper, TiN and AuAl₂, and in an earlier test by 38 in VN."}, "notes": ["The spectrum is that of independent particles, without local fields or spin–orbit coupling. The free electrons' damping isn't calculated, but taken as 0.1 eV. The transitions between bands are smeared by 0.1 eV, and their lifetimes, which would smooth peaks and dips, are left out.", "A reflectance is a flat surface's at normal incidence, and the colour is that of its mirror reflection in daylight. They and ε are means over polarisations. The film is free-standing and has that mean ε, and the sunlight is AM1.5G. The sphere is far smaller than the wavelength, and a value for a range is a mean over photon energy. The dip is the lowest clear local minimum from 390 to 750 nm, and its place is only rough.", "These are the figures of the magnetic order that is given, and can change much with that order. The plasma energy and colour can be far off if the moments are false.", "The lowest plasmon is taken as the first energy at which ε₁ rises through zero with an ε₂ under 2, or under 5 if that zero is sharp. The strongest peak of energy loss can lie far higher. Over 8 eV ε₁ often grazes zero, so the plasmon can be many eV wide, and another zero could have counted. Its energy hasn't been tested against measurement."], "caution": "The crystal's structure or ground state is in some doubt; see the notes after the results.", "values": {"unscreened_plasma_energy_of_free_electrons_eV": 3.03, "least_unscreened_plasma_energy_over_polarisations_eV": 1.87, "polarisation_of_plasmon_and_onset": "across c", "lowest_plasmon_eV": 14.18, "interband_onset_eV": null, "reflectance_percent": {"450 nm": 49, "550 nm": 52, "633 nm": 49, "650 nm": 49}, "permittivity_at_633_nm": {"ε1": 14, "ε2": 21}, "dip_in_reflectance": {"wavelength_nm": 430, "reflectance_percent": 48}, "interband_ε2": {"0.5 eV": 14, "0.75 eV": 13, "1 eV": 19, "1.25 eV": 23, "1.5 eV": 24, "2 eV": 21, "3 eV": 21, "5 eV": 12}, "colour_CIELAB": {"L*": 77, "a*": -4, "b*": 2, "C*": 4}, "sunlight_absorbed_by_an_opaque_piece_percent": 49, "daylight_through_a_10_nm_film_percent": 18, "width_of_hyperbolic_range_eV": 0.03, "absorption_of_a_small_sphere_in_water_um2_per_um3": {"400 to 700 nm": 8.6, "700 to 1350 nm": 3.4}, "mean_interband_ε2_from_800_to_2500_nm": 19}, "structure": {"cell": {"a": 4.124, "c": 3.826}, "sites": [["Hf", "1a", 0, 0, 0], ["Ni", "1c", 0.5, 0.5, 0], ["Ru", "2e", 0, 0.5, 0.5], ["B", "1d", 0.5, 0.5, 0.5]], "relaxed_in": "r²SCAN", "starting_structure": "a calculated one from the Alexandria database"}, "ground_state": {"method": "r²SCAN", "program": "dft", "energy_above_hull_meV_per_atom": 35, "magnetic_order": "ferromagnetic"}, "notes_on_the_results": {"notes": ["The free electrons' plasma energy is 3.03 eV (3.5 across c and 1.9 along c). The plasmon is given for light polarised across c, where the crystal conducts best. That polarisation's ε₁ first rises through zero at 0.62 eV, but with an ε₂ of 19 that is too damped to count as a plasmon. The lowest zero that is sharp, or has little loss, is the plasmon at 14.18 eV.", "Up to 8 eV, the mean ε₂ of the transitions between bands has local peaks of 24 at 1.5 eV, 24 at 2.3 eV and 8.9 at 7.4 eV. For light polarised across c, the ε₂ of the transitions between bands is already over 1 at 0.3 eV, the lowest energy that is looked at, so no onset is given. A clear window, in which it stays under 1 just above the plasmon, is looked for only where the plasmon lies under 5 eV.", "At 633 nm, by axis, ε is 14 + 16i across c and 16 + 31i along c. Depending on the polarisation, it reflects 45% across c and 56% along c, a contrast of 11 points.", "The absorption of a small sphere of it in water has no strong, clear peak between 0.5 and 5 eV, but rises to 44 μm² per μm³ by 5 eV. The sphere's plasmon needs ε₁ near −3.5 and a small ε₂.", "From 0.3 eV, the lowest energy that is looked at, to 0.62 eV, ε₁ is negative for one polarisation and positive for another, and that is the widest of several such stretches. But to count as hyperbolic it has to be larger in size than ε₂ in both, and no such range is 0.05 eV wide. Within that stretch it comes nearest at 0.41 eV, where ε is −35 + 32i across c and 20 + 19i along c.", "The remaining notes are on the crystal's structure and ground state.", "DFT often gives a metal weak moments that the real one lacks, so this one's may not be real."]}, "run_times": {"this_property": ["r²SCAN single point with independent-particle optics (5 atoms, 1,458 k-points, 83 bands, k·p interpolation between the k-points, spin-polarised): 2.3 min on 4 vCPUs (Intel Xeon)."]}}